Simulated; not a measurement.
{"formula": "C7H7Cl2CuN7", "space_group": "P-1", "property": "orbital make-up of the electronic states", "method": {"name": "r²SCAN+rVV10, with Löwdin's projections of the states", "program": "our DFT code", "known_error": "In our tests on 61 crystals, our DFT code and VASP agreed within 0.05 eV on a centre and 1 point on a share nine times in ten, but another choice of orbitals often changes a share by 10 to 60% of itself, and typically moves a centre by 0.1 eV, or by 0.3 for an early metal's d and 0.7 for a metal's p."}, "notes": ["Our DFT code projects the states on free atoms' orbitals, made orthogonal by Löwdin's method, and our own script averages over energy, so counts and shares are approximate.", "A shell's centre is the mean energy of the middle 80% of its filled states, over all its element's atoms, and its marks are the means around their 10% and 90% points. Its count includes its share of the bonds, so a formally empty shell has one too.", "What a shell has below the lowest energy that is counted, as in the 2s bands of N, O and F, is left out, so its count can be short.", "Energies are from the valence-band top, and states are counted down to −12 eV. A shell may have gaps between its marks, so its centre is a mean and needn't be a level. Weight in a distant band can pull a mark far out, and the centre too.", "The shares of the highest filled and the lowest empty state are means over any states that are degenerate with them. Those within 0.3 eV can differ, since a flatter band nearby can outweigh that state.", "The rest of the states lies in shells that aren't named, such as most elements' outer s, or in no orbital, as between the atoms. Most metals' empty p shells aren't projected on, so their neighbours' counts and shares take in part of that weight.", "The remaining notes are on the crystal's structure and ground state.", "Without a U, the gap in r²SCAN+rVV10 of a compound with moments on an open d shell can be several times too narrow.", "r²SCAN+rVV10 can choose the wrong magnetic order, or give one to a crystal that really has none."], "caution": "The crystal's structure or ground state is in some doubt; see the notes after the results.", "values": {"filled_shells": {"Cu 3d": {"electrons_per_atom": 9.3, "centre_eV": -2.34, "lower_mark_eV": -4.1, "upper_mark_eV": -0.5}, "C 2p": {"electrons_per_atom": 2.8, "centre_eV": -5.54, "lower_mark_eV": -9.9, "upper_mark_eV": -1.7}, "N 2p": {"electrons_per_atom": 3.1, "centre_eV": -5.73, "lower_mark_eV": -9.0, "upper_mark_eV": -1.3}, "H 1s": {"electrons_per_atom": 0.7, "centre_eV": -5.9, "lower_mark_eV": -9.5, "upper_mark_eV": -2.8}, "Cl 3p": {"electrons_per_atom": 5.7, "centre_eV": -1.47, "lower_mark_eV": -3.2, "upper_mark_eV": -0.5}}, "shares_within_0.3_eV_of_the_valence_band_top_percent": {"Cu 3d": 45, "Cl 3p": 34, "N 2p": 15, "C 2p": 1, "H 1s": 1, "the rest": 4}, "shares_within_0.3_eV_of_the_conduction_band_bottom_percent": {"Cu 3d": 52, "N 2p": 20, "Cl 3p": 18, "C 2p": 2, "the rest": 8}, "shares_of_the_highest_filled_state_percent": {"Cu 3d": 45, "Cl 3p": 31, "N 2p": 19, "H 1s": 1, "C 2p": 1, "the rest": 4}, "shares_of_the_lowest_empty_state_percent": {"Cu 3d": 52, "N 2p": 20, "Cl 3p": 18, "C 2p": 2, "H 1s": 1, "the rest": 7}, "other_spins_edge_below_the_valence_band_top_eV": 0.31, "other_spins_edge_above_the_conduction_band_bottom_eV": 2.06, "top_and_bottom_have_opposite_spins": false}, "structure": {"cell": {"a": 6.998, "b": 8.844, "c": 10.189, "alpha": 110.16, "beta": 92.14, "gamma": 105.86}, "sites": [["Cu", "2i", 0.1871, 0.1978, 0.2673], ["C", "2i", 0.02, 0.8213, 0.1946], ["C", "2i", 0.2377, 0.8823, 0.2536], ["C", "2i", 0.3365, 0.774, 0.2732], ["C", "2i", 0.3647, 0.9879, 0.6318], ["C", "2i", 0.3803, 0.7007, 0.6208], ["C", "2i", 0.4715, 0.887, 0.6561], ["C", "2i", 0.463, 0.1589, 0.6673], ["N", "2i", 0.0246, 0.0427, 0.8414], ["N", "2i", 0.1881, 0.0768, 0.9112], ["N", "2i", 0.3331, 0.0475, 0.2897], ["N", "2i", 0.332, 0.0897, 0.9743], ["N", "2i", 0.384, 0.526, 0.8674], ["N", "2i", 0.4326, 0.5847, 0.7868], ["N", "2i", 0.491, 0.3547, 0.298], ["H", "2i", 0.014, 0.2942, 0.8994], ["H", "2i", 0.0697, 0.2051, 0.7253], ["H", "2i", 0.2078, 0.9313, 0.5854], ["H", "2i", 0.2257, 0.6697, 0.6417], ["H", "2i", 0.2555, 0.6408, 0.2433], ["H", "2i", 0.3794, 0.6302, 0.5087], ["H", "2i", 0.3816, 0.2382, 0.6461], ["Cl", "2i", 0.0372, 0.3346, 0.1754], ["Cl", "2i", 0.1225, 0.2879, 0.501]], "relaxed_in": "r²SCAN+rVV10", "starting_structure": "a measured one from the Crystallography Open Database"}, "ground_state": {"method": "r²SCAN+rVV10", "program": "our DFT code", "energy_above_hull_meV_per_atom": 389, "magnetic_order": "ferromagnetic", "kind_of_order_is_decided_in_this_method": false}, "notes_on_the_results": {"notes": ["The remaining notes are on the crystal's structure and ground state.", "Its volume ends 5% smaller than in the measured structure from which it began. The calculation leaves out thermal and zero-point expansion.", "The magnetic order is undecided, since the lowest states are too close to rank with confidence."]}, "run_times": {"this_property": ["Our DFT code, r²SCAN+rVV10 single point with density of states (48 atoms, 48 k-points, 378-point k-mesh for the density of states, spin-polarised): 7.6 min on 16 vCPUs (AMD EPYC)."]}}